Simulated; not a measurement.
{"material": "amorphous SiO₂/largely crystalline HfO₂ with an oxide layer of C, at 10.9×10¹⁴ cations/cm²", "family": "thinner and thicker dipole layers between amorphous silica and largely crystalline hafnia", "design": {"dopant": "C", "codopant": null, "share": 50, "cations": 12}, "added_cations_1e14_per_cm2": {"C": 10.88}, "method": "Learned potentials made this structure. NEP89 quenched the two films, and PET-MAD relaxed them, and then, with every mass set to 25 u, melted the middle of the stack at 5000 K, held it at 3200 K for 4.5 ps, cooled it to 1400 K in 9 ps and then to 100 K, and relaxed it. r²SCAN at 500 eV (PAW, Γ point, dipole correction) then relaxed it for up to 12 steps, towards 0.12 eV/Å. Atoms tagged 0 stayed where the potentials put them, and those tagged 2 moved as one body. The undoped stacks' and crystalline oxides' values were calculated beforehand in the DFT code, with the same PAW files. A threshold shift is the vacuum step of a blank, which is the same stack with a layer of HfO₂, less this stack's. In trials with C alone, at eight cations a cell, no chain of bonds joined the silica to the hafnia in 12 of 16 cells. The shift of such a cell is that of two separate faces with the oxide between them, and not of a bonded gate stack. About half of the carbon was free CO₂. The blank's layer has as many cations as this one. What HSE06 adds to the blank is taken from a blank with eight. No cell was tested for whether bonds still join the silica to the hafnia.", "check_against_measurements": "At this dose the method failed its check. With La, Al and Y, mean shifts from the blank were 0.37 V off, where predicting no shift gives 0.29, though the three came out in the measured order. From the stack with no layer, which wasn't the check's zero, they were 0.20 V off. The measured values were interpolated or scaled from other doses, and the other elements and quantities are unchecked at this one. No measured shift was compared for C.", "limits": "There is no silicon channel, gate metal or fixed charge, and the layer was put at the interface by hand. The potentials have no explicit long-range electrostatics. PET-MAD's energies favour large dipoles more than r²SCAN's do, so it probably exaggerates differences between layers. The slab's free faces can set its gap. The melt's height is fixed by an assumed volume for each oxide, which the added thickness mostly repeats.", "note": "This is one small glass. Its step scatters from glass to glass by 0.6 to 1.2 V, depending on the layer, so only the mean of many is a prediction. A state's shares are as the DFT code divides it among the atoms, and another division would give other shares.", "zero_of_the_shifts": "The blank only adds HfO₂ to HfO₂, which should shift nothing, yet its vacuum step lies 0.41 ± 0.05 V from that of the stack with no layer, for an unknown cause. So the zero of these shifts is unsure by about that much, and those from the blank were mostly more negative than the measured ones.", "r2SCAN": {"vacuum_step_hafnia_less_silica_eV": 0.764, "slab_gap_eV": 3.254, "highest_filled_state_shares": {"O": 0.95, "Si": 0.0, "Hf": 0.05, "C": 0.01}, "lowest_empty_state_shares": {"O": 0.89, "Si": 0.11, "Hf": 0.0, "C": 0.0}, "threshold_shift_V": -2.289, "largest_force_left_eV_per_angstrom": 1.228, "dopants": {"C": {"effective_coordination_number": 1.83, "oxygen_bond_angstrom": 1.155, "share_of_its_oxygens_on_Si": 0.0, "share_of_its_oxygens_on_Hf": 0.09}}, "Si_O_Si_bridges": 47, "oxygens_on_one_Si": 2, "O_O_bonds": 2}, "structure_from_the_learned_potentials": {"cell_angstrom": [10.5, 10.5, 32.0], "elements": "O O Si Si O O O O O Si O O O Si Si Si O O Si O Si O O Si O Si O Si O O O O O O O Si Si O Si O Si Si Si O O O Si Si O Si O O O O Si O O Si O O O O O O Si O O O O O Si O Hf O O O O Hf Hf Hf O O O O O Hf O Hf O Hf O O O O Hf Hf O O Hf O O O Hf Hf Hf O O O O Hf O O Hf O O Hf Hf O O O O O O O O Hf O Hf O O O O Hf O O O Hf Hf O Hf O O Hf O C O C O O O O O C C O O O O O O O O C O C O C O O O O C O O C O O C C C", "tags": "010111000101001111101011001110110110000000100001010000011011101101010011221212221111212121112222121211121222112221121122122111121112122122211212111111111111111111111111111111111111", "positions_angstrom": [[4.548, 9.423, 6.14], [9.824, 3.473, 9.221], [1.286, 8.733, 8.75], [0.599, 2.538, 9.617], [3.957, 1.831, 12.77], [3.542, 0.722, 10.411], [8.358, 1.677, 8.311], [8.595, 7.397, 7.604], [8.01, 4.345, 7.416], [4.407, 6.486, 10.131], [7.079, 8.586, 5.651], [0.35, 1.471, 10.808], [4.397, 6.359, 8.527], [4.321, 5.8, 7.031], [5.534, 8.59, 11.927], [3.497, 0.446, 12.021], [8.846, 8.619, 9.861], [8.043, 4.893, 11.952], [9.315, 5.799, 11.402], [0.946, 1.65, 8.293], [9.37, 7.337, 9.001], [2.76, 8.645, 8.062], [5.941, 1.313, 9.545], [4.176, 3.325, 12.152], [8.089, 6.135, 5.425], [7.242, 4.876, 6.071], [4.814, 8.011, 10.573], [4.397, 1.844, 9.612], [4.601, 9.824, 12.416], [6.336, 0.711, 5.169], [6.209, 10.468, 15.099], [2.895, 6.024, 10.604], [6.229, 2.314, 7.208], [5.355, 7.412, 13.104], [2.797, 4.184, 12.37], [0.662, 1.818, 6.682], [0.393, 9.435, 6.075], [3.767, 2.085, 8.142], [6.037, 2.273, 5.61], [2.039, 2.406, 6.106], [8.977, 3.139, 7.88], [6.831, 1.205, 8.209], [0.686, 10.464, 11.328], [0.237, 0.528, 5.776], [6.647, 10.227, 7.588], [4.456, 2.57, 5.47], [3.451, 2.866, 6.725], [8.71, 8.709, 11.48], [1.895, 8.942, 5.633], [1.903, 4.831, 11.151], [9.952, 2.892, 6.597], [6.951, 3.549, 5.099], [3.434, 4.455, 7.007], [9.718, 8.455, 5.482], [8.378, 7.651, 6.017], [4.415, 3.169, 10.541], [1.716, 3.637, 10.047], [3.227, 8.516, 6.488], [9.802, 9.841, 11.95], [0.367, 5.259, 11.62], [1.948, 0.068, 12.374], [3.613, 6.975, 6.16], [5.523, 4.033, 12.754], [5.655, 5.625, 10.751], [6.135, 9.835, 6.09], [8.988, 6.003, 9.825], [0.512, 7.299, 8.926], [9.207, 7.278, 12.101], [0.296, 9.447, 7.688], [5.799, 5.492, 6.465], [6.437, 5.232, 12.121], [1.257, 9.515, 10.142], [1.474, 0.16, 25.371], [5.309, 8.914, 24.892], [3.695, 5.419, 21.228], [0.106, 0.164, 26.844], [3.628, 8.924, 21.212], [9.311, 1.909, 26.472], [1.473, 7.16, 25.37], [9.311, 8.908, 26.474], [3.928, 7.167, 23.031], [9.182, 7.083, 22.814], [0.288, 3.664, 15.148], [8.867, 9.002, 21.196], [5.354, 7.163, 26.85], [10.373, 5.393, 22.737], [8.166, 0.159, 26.9], [5.043, 1.9, 22.759], [2.586, 1.91, 25.088], [2.518, 3.666, 21.634], [3.948, 3.666, 23.044], [1.356, 6.918, 15.25], [0.107, 7.163, 26.845], [8.166, 3.66, 26.899], [4.058, 8.908, 26.475], [6.723, 7.16, 25.376], [1.209, 7.146, 23.216], [0.059, 5.416, 24.887], [7.724, 0.188, 21.613], [7.834, 1.91, 25.088], [1.95, 7.602, 13.115], [9.185, 0.165, 23.045], [7.673, 3.578, 21.592], [1.474, 3.66, 25.371], [5.032, 8.916, 22.763], [8.165, 7.159, 26.901], [5.354, 0.162, 26.849], [7.835, 5.411, 25.087], [1.195, 1.946, 21.284], [2.488, 7.172, 21.596], [7.837, 8.909, 25.088], [5.355, 3.662, 26.85], [4.058, 5.409, 26.476], [9.112, 5.046, 21.042], [1.235, 3.671, 23.229], [4.059, 1.909, 26.477], [2.46, 0.163, 21.614], [6.452, 7.192, 23.192], [0.059, 8.914, 24.888], [5.308, 5.415, 24.893], [3.91, 0.161, 23.045], [0.106, 3.661, 26.843], [2.913, 3.661, 26.899], [1.252, 5.394, 21.274], [6.455, 3.631, 23.233], [10.306, 1.91, 22.733], [6.393, 8.987, 21.278], [6.723, 0.159, 25.377], [6.454, 0.18, 23.231], [9.184, 3.677, 22.98], [1.172, 8.92, 21.305], [2.914, 0.16, 26.899], [7.664, 7.282, 21.437], [0.059, 1.915, 24.886], [2.587, 8.91, 25.084], [1.209, 0.174, 23.219], [9.31, 5.41, 26.473], [6.722, 3.66, 25.376], [5.307, 1.915, 24.892], [5.104, 5.434, 22.743], [1.011, 5.434, 18.019], [2.913, 7.16, 26.898], [10.277, 8.894, 22.723], [2.586, 5.41, 25.086], [9.659, 3.924, 15.074], [7.631, 0.156, 19.153], [1.552, 6.255, 18.608], [3.638, 1.9, 21.219], [7.637, 5.463, 17.578], [3.531, 8.768, 16.606], [9.753, 8.028, 18.068], [8.09, 1.332, 17.212], [0.995, 0.176, 18.349], [1.651, 7.261, 14.179], [6.401, 1.913, 21.263], [3.925, 3.569, 18.851], [2.129, 7.094, 19.186], [3.516, 3.271, 15.452], [6.557, 5.391, 21.322], [5.065, 1.667, 18.17], [7.574, 3.758, 19.144], [4.126, 6.539, 16.853], [6.673, 7.718, 19.169], [7.879, 1.059, 13.913], [9.372, 8.188, 16.982], [8.532, 4.186, 15.015], [4.496, 2.612, 18.522], [6.568, 6.572, 13.099], [6.128, 8.154, 18.294], [8.875, 6.151, 20.138], [2.528, 1.174, 15.55], [7.64, 4.657, 18.398], [8.976, 8.373, 15.909], [8.887, 1.877, 21.206], [3.839, 7.656, 16.718], [1.85, 0.192, 19.086], [7.122, 9.01, 11.809], [7.856, 0.76, 18.185], [7.041, 0.512, 14.499], [3.016, 2.223, 15.483]]}, "structure_after_r2SCAN": {"cell_angstrom": [10.5, 10.5, 32.0], "elements": "O O Si Si O O O O O Si O O O Si Si Si O O Si O Si O O Si O Si O Si O O O O O O O Si Si O Si O Si Si Si O O O Si Si O Si O O O O Si O O Si O O O O O O Si O O O O O Si O Hf O O O O Hf Hf Hf O O O O O Hf O Hf O Hf O O O O Hf Hf O O Hf O O O Hf Hf Hf O O O O Hf O O Hf O O Hf Hf O O O O O O O O Hf O Hf O O O O Hf O O O Hf Hf O Hf O O Hf O C O C O O O O O C C O O O O O O O O C O C O C O O O O C O O C O O C C C", "tags": "010111000101001111101011001110110110000000100001010000011011101101010011221212221111212121112222121211121222112221121122122111121112122122211212111111111111111111111111111111111111", "positions_angstrom": [[4.548, 9.423, 6.14], [9.822, 3.465, 9.223], [1.286, 8.733, 8.75], [0.589, 2.522, 9.621], [3.968, 1.804, 12.755], [3.555, 0.697, 10.404], [8.358, 1.677, 8.311], [8.595, 7.397, 7.604], [8.01, 4.345, 7.416], [4.408, 6.462, 10.132], [7.079, 8.586, 5.651], [0.328, 1.45, 10.804], [4.397, 6.359, 8.527], [4.321, 5.8, 7.031], [5.536, 8.566, 11.938], [3.502, 0.42, 12.015], [8.851, 8.601, 9.877], [8.04, 4.865, 11.935], [9.314, 5.772, 11.4], [0.946, 1.65, 8.293], [9.369, 7.329, 9.005], [2.76, 8.645, 8.062], [5.944, 1.32, 9.544], [4.17, 3.305, 12.154], [8.089, 6.135, 5.425], [7.242, 4.876, 6.071], [4.811, 7.981, 10.589], [4.396, 1.833, 9.612], [4.599, 9.795, 12.426], [6.336, 0.711, 5.169], [5.981, 11.183, 15.218], [2.896, 5.996, 10.601], [6.229, 2.314, 7.208], [5.368, 7.381, 13.112], [2.79, 4.158, 12.372], [0.662, 1.818, 6.682], [0.393, 9.435, 6.075], [3.767, 2.085, 8.142], [6.037, 2.273, 5.61], [2.039, 2.406, 6.106], [8.977, 3.139, 7.88], [6.831, 1.205, 8.209], [0.681, 10.449, 11.331], [0.237, 0.528, 5.776], [6.647, 10.227, 7.588], [4.456, 2.57, 5.47], [3.451, 2.866, 6.725], [8.711, 8.688, 11.498], [1.895, 8.942, 5.633], [1.903, 4.806, 11.152], [9.952, 2.892, 6.597], [6.951, 3.549, 5.099], [3.434, 4.455, 7.007], [9.718, 8.455, 5.482], [8.378, 7.651, 6.017], [4.398, 3.155, 10.541], [1.712, 3.609, 10.054], [3.227, 8.516, 6.488], [9.81, 9.814, 11.964], [0.368, 5.236, 11.619], [1.949, 0.066, 12.364], [3.613, 6.975, 6.16], [5.519, 4.01, 12.749], [5.654, 5.598, 10.744], [6.135, 9.835, 6.09], [8.993, 5.99, 9.823], [0.512, 7.299, 8.926], [9.213, 7.25, 12.1], [0.296, 9.447, 7.688], [5.799, 5.492, 6.465], [6.439, 5.2, 12.112], [1.258, 9.508, 10.142], [1.359, 0.446, 25.15], [5.194, 9.201, 24.67], [3.599, 5.716, 20.995], [-0.009, 0.45, 26.622], [3.536, 9.206, 20.99], [9.196, 2.196, 26.25], [1.358, 7.447, 25.148], [9.196, 9.195, 26.252], [3.818, 7.454, 22.816], [9.08, 7.378, 22.567], [0.523, 3.596, 15.209], [8.774, 9.294, 20.954], [5.239, 7.45, 26.628], [10.264, 5.681, 22.523], [8.051, 0.446, 26.678], [4.945, 2.193, 22.531], [2.471, 2.196, 24.866], [2.398, 3.954, 21.402], [3.833, 3.95, 22.802], [0.769, 6.961, 14.956], [-0.008, 7.449, 26.623], [8.051, 3.947, 26.677], [3.943, 9.195, 26.253], [6.608, 7.447, 25.154], [1.098, 7.437, 22.993], [-0.056, 5.702, 24.665], [7.631, 0.477, 21.401], [7.719, 2.197, 24.866], [1.861, 7.621, 13.021], [9.074, 0.452, 22.826], [7.574, 3.866, 21.361], [1.358, 3.947, 25.149], [4.935, 9.203, 22.54], [8.05, 7.446, 26.679], [5.239, 0.448, 26.627], [7.72, 5.698, 24.865], [1.102, 2.204, 21.066], [2.394, 7.458, 21.398], [7.722, 9.196, 24.866], [5.24, 3.948, 26.629], [3.943, 5.696, 26.255], [8.999, 5.358, 20.812], [1.111, 3.954, 22.994], [3.944, 2.195, 26.255], [2.368, 0.445, 21.417], [6.344, 7.485, 22.957], [-0.056, 9.201, 24.666], [5.193, 5.701, 24.671], [3.804, 0.452, 22.829], [-0.009, 3.948, 26.621], [2.798, 3.947, 26.677], [1.138, 5.697, 21.051], [6.34, 3.925, 22.994], [10.204, 2.2, 22.511], [6.298, 9.267, 21.044], [6.608, 0.446, 25.155], [6.343, 0.463, 23.0], [9.07, 3.968, 22.752], [1.081, 9.205, 21.075], [2.799, 0.446, 26.677], [7.553, 7.57, 21.218], [-0.056, 2.201, 24.664], [2.472, 9.197, 24.862], [1.094, 0.45, 22.996], [9.195, 5.696, 26.251], [6.607, 3.947, 25.154], [5.192, 2.202, 24.671], [4.997, 5.718, 22.52], [0.542, 5.727, 17.915], [2.798, 7.446, 26.676], [10.177, 9.187, 22.493], [2.471, 5.697, 24.864], [9.98, 4.078, 15.07], [7.599, 0.55, 18.882], [1.209, 6.508, 18.439], [3.554, 2.181, 20.981], [7.66, 5.842, 17.431], [3.553, 8.31, 15.802], [9.188, 8.495, 16.997], [8.329, 1.781, 17.056], [0.821, 0.376, 18.12], [1.318, 7.298, 13.99], [6.312, 2.196, 21.041], [2.818, 3.838, 18.878], [1.923, 7.318, 18.892], [3.59, 3.283, 15.249], [6.445, 5.693, 21.094], [4.414, 2.389, 18.071], [7.579, 4.125, 18.982], [4.216, 6.202, 16.504], [6.569, 8.026, 18.899], [7.484, 1.486, 13.643], [8.842, 8.714, 15.913], [8.938, 4.557, 14.923], [3.633, 3.094, 18.517], [6.57, 6.54, 13.09], [5.988, 8.421, 18.02], [8.705, 6.39, 19.847], [2.616, 1.18, 15.515], [7.696, 5.102, 18.324], [8.489, 8.953, 14.832], [8.798, 2.165, 20.982], [3.895, 7.26, 16.153], [1.759, 0.407, 18.748], [7.12, 8.973, 11.804], [7.974, 1.184, 17.98], [6.731, 1.089, 14.431], [3.105, 2.229, 15.372]]}, "run_times": ["melt and quench of 2 cells with the learned potential PET-MAD, 64 runs (180 atoms): 2,877 to 6,051 s each on 4 vCPUs (AMD EPYC, Intel Xeon).", "r²SCAN relaxation, 117 runs (180 atoms): 285 to 1,718 s each on 16 vCPUs (AMD EPYC, Intel Xeon).", "HSE06 single point, 3 runs (180 atoms): 545 to 676 s each on 16 vCPUs (AMD EPYC).", "r²SCAN relaxation, 4 runs (180 atoms): 902 to 1,943 s each on 16 vCPUs (AMD EPYC, Intel Xeon)."]}